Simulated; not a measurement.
{"formula": "LuFeB4", "space_group": "Pbam", "property": "relaxed structure and formation energy", "method": {"name": "r²SCAN", "program": "dft", "known_error": "On magnetic metals in our tests, it missed measured formation enthalpies by 0.08 eV per atom and volumes by 2% on average. Its competing phases and elements may have used one too. Put on one zero, their energies agreed within 0.13 meV per atom in nine of ten, but about one magnetic run in fifty ended in another state."}, "notes": ["A learned potential took the relaxation's first steps, and DFT finished it. No distortion of lower symmetry was looked for, except any that an order of spins or orbitals brings, so the crystal may be unstable against one.", "The hull is built from a list of measured and predicted phases of these elements, in the same method. Most of those were relaxed by a learned potential and then loosely by DFT, which in a few left the potential's cell as it was.", "In our tests the cohesive energies of 22 transition metals missed by 0.4 eV per atom on average, and a compound carries its elements' errors in proportion.", "The states at the Fermi level are averaged over about 0.1 eV.", "A label such as B1 counts that element's sites, in the structure's order.", "Our list of phases has no other structure of this formula, so none was compared.", "r²SCAN puts the magnetic metals Cr, Fe and Co too low in energy beside many of their compounds, so one that has been made can seem unstable, most of all where that element is among its competing phases. In our tests, the formation energies of CoSb, Co₂P, Zr₂Co, HfCo₂, FeGe, FeSi and Cr₃Si lay about 0.1 to 0.2 eV per atom above measured ones, but those of Pt's alloys with Cr or Fe (CrPt₃, FePt, FePt₃ and Fe₃Pt) lay about as far below.", "r²SCAN can give a metal moments that are too large, or that the real one lacks, and can choose the wrong order."], "caution": "Some of these results are doubtful; see the notes after them.", "structure": {"cell": {"a": 5.825, "b": 11.262, "c": 3.338}, "sites": [["Lu", "4g", 0.1274, 0.1498, 0], ["Fe", "4g", 0.1293, 0.4143, 0], ["B", "4h", 0.0227, 0.6924, 0.5], ["B", "4h", 0.1133, 0.5473, 0.5], ["B", "4h", 0.1373, 0.9682, 0.5], ["B", "4h", 0.2162, 0.8155, 0.5]], "relaxed_in": "r²SCAN", "before_relaxation": {"source": "a calculated one from the Materials Project", "space_group": "Pbam", "cell": {"a": 5.828, "b": 11.277, "c": 3.322}, "sites": [["Lu", "4g", 0.1277, 0.1504, 0], ["Fe", "4g", 0.1354, 0.411, 0], ["B", "4h", 0.0234, 0.6911, 0.5], ["B", "4h", 0.1125, 0.5463, 0.5], ["B", "4h", 0.137, 0.9681, 0.5], ["B", "4h", 0.2146, 0.8154, 0.5]]}}, "values": {"formation_energy_eV_per_atom": -0.622, "energy_above_hull_meV_per_atom": 0, "cohesive_energy_eV_per_atom": 6.25, "band_gap_eV": 0.0, "states_at_fermi_level_per_eV_per_atom": 0.19, "unenhanced_sommerfeld_coefficient_mJ_per_K2_per_mol_of_atoms": 0.44, "density_g_per_cm3": 8.31, "volume_Å3_per_atom": 9.12, "magnetic_order": "antiferromagnetic", "kind_of_order_is_decided_in_this_method": false, "net_moment_μB_per_formula_unit": 0.0, "dimensions_of_bonding": 3, "is_polar": false, "nearest_neighbours_Å": {"B–B": 1.7, "Fe–B": 2.2, "Lu–B": 2.53}, "neighbours": {"Lu": "14 B at 2.53 to 2.68 Å, 4 Fe (1 at 2.98, 1 at 2.99 and 2 at 3.01 Å) and 2 Lu at 3.34 Å", "Fe": "10 B (2 at 2.20, 2 at 2.23 and 6 at 2.24 Å), 1 Fe at 2.45 Å and 4 Lu (1 at 2.98, 1 at 2.99 and 2 at 3.01 Å)", "B1": "3 B (1 at 1.72 and 2 at 1.79 Å), 2 Fe at 2.24 Å and 4 Lu (2 at 2.59 and 2 at 2.68 Å)", "B2": "3 B (2 at 1.70 and 1 at 1.72 Å), 4 Fe (2 at 2.23 and 2 at 2.24 Å) and 2 Lu at 2.53 Å", "B3": "3 B (1 at 1.70, 1 at 1.75 and 1 at 1.78 Å), 2 Fe at 2.24 Å and 4 Lu (2 at 2.63 and 2 at 2.64 Å)", "B4": "3 B (1 at 1.78 and 2 at 1.79 Å), 2 Fe at 2.20 Å and 4 Lu (2 at 2.64 and 2 at 2.66 Å)"}, "lowest_mixture_of_other_formulas": [{"formula": "Lu2FeB6", "space_group": "Pbam", "share_of_atoms": 0.5, "formation_energy_eV_per_atom": -0.692, "structure_is_from": "the Materials Project"}, {"formula": "LuB4", "space_group": "P4/mbm", "share_of_atoms": 0.278, "formation_energy_eV_per_atom": -0.597, "structure_is_from": "the Materials Project"}, {"formula": "FeB", "space_group": "Cmcm", "share_of_atoms": 0.222, "formation_energy_eV_per_atom": -0.265, "structure_is_from": "the Materials Project"}], "energy_above_that_mixture_meV_per_atom": -51}, "notes_on_the_results": {"notes": ["The formation energy is relative to hcp Lu (ferromagnetic in r²SCAN, unlike the real metal; the moments lower it by about 25 meV per atom), ferromagnetic bcc Fe and α-rhombohedral B.", "The relaxed crystal is itself among the listed phases, one from the Materials Project, and the Materials Project or the COD lists a sample in its space group.", "The magnetic order is undecided, since the lowest states are too close to rank with confidence."]}, "run_times": {"relaxation_and_ground_state": ["The learned potential PET-OMat, first guess at the structure, which DFT may not use (24 atoms): 10 s on 4 vCPUs (Intel Xeon).", "r²SCAN single point (24 atoms, 40 k-points, spin-polarised): 26 s on 4 vCPUs (AMD EPYC).", "r²SCAN single point, 26 runs: from 9 s (24 atoms, 216 k-points, light settings) to 52 s (48 atoms, 96 k-points, spin-polarised, light settings) on 16 vCPUs (AMD EPYC), summing to 12 min.", "r²SCAN relaxation, 4 runs (24 atoms): from 19 s (180 k-points, 6 steps) to 42 s (180 k-points, spin-polarised, 7 steps) on 16 vCPUs (AMD EPYC), summing to 2.2 min.", "r²SCAN single point (24 atoms, 216 k-points, spin-polarised, light settings): 5.3 min on 16 vCPUs (AMD EPYC).", "r²SCAN single point with band energies (24 atoms, 396 k-points, bands at 256 k-points, spin-polarised): 62 s on 16 vCPUs (AMD EPYC).", "Together these used 5.7 vCPU-hours."]}}